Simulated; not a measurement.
{"formula": "VAl3", "space_group": "I4/mmm", "property": "Bader charges", "method": {"name": "r²SCAN, with Bader's analysis of the density", "program": "our DFT code", "known_error": "In our tests on over 100 crystals, our DFT code's and VASP's mean charges of an element differed by 0.01 e in the median, and by about 0.3 e at most, in perchlorates, where our DFT code's match a calculation with all the electrons."}, "notes": ["Sites are numbered by element in the order of the structure's list, and are given only where an element's atoms differ by 0.05 e or more.", "A Bader charge is not an oxidation state: in a salt it's usually smaller, and in an alloy it also counts how the atoms share the space.", "Our own script averages the atoms' charges, and gives any maximum of the density on a bond between two like atoms of a non-metal or metalloid to those atoms.", "Electrons between the atoms, as in an electride, count as an atom's unless the density has a maximum there."], "caution": "The crystal's structure or ground state is in some doubt; see the notes after the results.", "structure": {"cell": {"a": 3.744, "c": 8.24}, "sites": [["V", "2a", 0, 0, 0], ["Al", "2b", 0, 0, 0.5], ["Al", "4d", 0, 0.5, 0.25]], "relaxed_in": "r²SCAN", "starting_structure": "a calculated one from the Materials Project"}, "values": {"mean_charges_e": {"V": -0.04, "Al": 0.01}, "charges_of_unlike_sites_e": {"Al1": 0.11, "Al2": -0.03}, "mean_basin_volumes_Å3": {"V": 14.7, "Al": 14.3}}, "ground_state": {"method": "r²SCAN", "program": "our DFT code", "energy_above_hull_meV_per_atom": 0, "magnetic_order": "none"}, "notes_on_the_results": {"notes": ["The remaining notes are on the crystal's structure and ground state.", "The ground state's bands, in r²SCAN, touch or overlap only slightly, and that functional can close a real gap."]}, "run_times": {"this_property": ["Our DFT code, r²SCAN single point with Bader charges (4 atoms, 3,888 k-points): 11 s on 4 vCPUs (AMD EPYC)."]}}